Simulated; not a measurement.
{"formula": "TlVO3", "space_group": "Pbcm", "property": "Bader charges", "method": {"name": "r²SCAN, with Bader's analysis of the density", "program": "our DFT code", "known_error": "In our tests on over 100 crystals, our DFT code's and VASP's mean charges of an element differed by 0.01 e in the median, and by about 0.3 e at most, in perchlorates, where our DFT code's match a calculation with all the electrons."}, "notes": ["Sites are numbered by element in the order of the structure's list, and are given only where an element's atoms differ by 0.05 e or more.", "A Bader charge is not an oxidation state: in a salt it's usually smaller, and in an alloy it also counts how the atoms share the space.", "Our own script averages the atoms' charges, and gives any maximum of the density on a bond between two like atoms of a non-metal or metalloid to those atoms.", "The values leave out spin–orbit coupling.", "The remaining notes are on the crystal's structure and ground state.", "In our tests on thirteen oxides of pentavalent V, the gap in r²SCAN was from 13% narrower than the measured one to 30% wider, and more often wider."], "values": {"mean_charges_e": {"Tl": 0.85, "V": 2.24, "O": -1.03}, "charges_of_unlike_sites_e": {"O1": -1.15, "O2": -0.99, "O3": -0.94}, "mean_basin_volumes_Å3": {"Tl": 27.1, "V": 7.7, "O": 16.2}}, "structure": {"cell": {"a": 5.226, "b": 11.092, "c": 5.749}, "sites": [["Tl", "4d", 0.0662, 0.0968, 0.25], ["V", "4d", 0.4658, 0.8342, 0.25], ["O", "4c", 0.4255, 0.25, 0], ["O", "4d", 0.1507, 0.8445, 0.25], ["O", "4d", 0.4116, 0.4697, 0.25]], "relaxed_in": "r²SCAN", "starting_structure": "a calculated one from the Materials Project"}, "ground_state": {"method": "r²SCAN", "program": "our DFT code", "energy_above_hull_meV_per_atom": 2, "magnetic_order": "none"}, "run_times": {"this_property": ["Our DFT code, r²SCAN single point with Bader charges (20 atoms, 120 k-points): 39 s on 4 vCPUs (AMD EPYC)."]}}